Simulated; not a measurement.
{"formula": "Sc3Cu2Al7", "space_group": "R-3m", "property": "plasma frequency and Fermi velocity", "method": {"name": "r²SCAN", "program": "The DFT code and BoltzTraP2 26.3.1", "known_error": "In our tests on 28 metals, its plasma frequencies missed the measured ones by 13% in the median and were mostly too high, most of all in the magnets Fe and FeSn, at 1.7 and 2.6 times the measured."}, "notes": ["BoltzTraP2 interpolated the bands from 290 irreducible k-points. The sums over the Fermi surface are at 300 K, without spin–orbit coupling. The plasma frequency is Drude's, unscreened. All electrons are taken to have one mean free path λ, which isn't calculated. Correlations that make electrons heavier are left out."], "structure": {"cell": {"a": 5.309, "c": 24.702}, "sites": [["Sc", "3a", 0, 0, 0], ["Sc", "6c", 0, 0, 0.143], ["Cu", "6c", 0, 0, 0.3348], ["Al", "3b", 0, 0, 0.5], ["Al", "18h", 0.1638, 0.8362, 0.2535]], "relaxed_in": "r²SCAN", "starting_structure": "a calculated one from the Alexandria database"}, "values": {"plasma_frequency_eV": 3.61, "rms_fermi_velocity_1e5_m_per_s": 4.5, "resistivity_times_mean_free_path_1e-16_ohm_m2": 18.1, "lowest_plasma_frequency_eV": 3.34, "highest_plasma_frequency_eV": 3.74, "resistivity_times_mean_free_path_along_best_axis_1e-16_ohm_m2": 16.9, "resistivity_times_mean_free_path_along_worst_axis_1e-16_ohm_m2": 21.1}, "ground_state": {"method": "r²SCAN", "program": "dft", "energy_above_hull_meV_per_atom": 16, "magnetic_order": "none"}, "notes_on_the_results": {"notes": ["The plasma frequency is 3.74 eV in the ab plane and 3.34 along c, with a root mean square of 3.61. On their own k-mesh, these sums have 0.41 states per eV and atom at the Fermi level.", "The resistivity times λ is 16.9 × 10⁻¹⁶ Ω m² in the ab plane and 21.1 along c, with a harmonic mean of 18.1."]}, "run_times": {"this_property": ["r²SCAN single point with band energies (12 atoms, 256 k-points, bands at 48 k-points): 13 s on 4 vCPUs (AMD EPYC).", "r²SCAN single point with band energies, 4 runs (12 atoms, 256 k-points): from 8 s (bands at 132 k-points) to 14 s (bands at 320 k-points) on 16 vCPUs (AMD EPYC), summing to 45 s.", "BoltzTraP2, band interpolation and Boltzmann transport, 3 runs (12 atoms, 5 bands): from 4 s (48 irreducible k-points) to 5 s (132 irreducible k-points) on 4 vCPUs (AMD EPYC), summing to 13 s.", "Together these used 14 vCPU-minutes."]}}